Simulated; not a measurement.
{"formula": "KSrScBr6", "space_group": "P-31c", "property": "band gap", "method": {"name": "HSE06, without phonons or spin–orbit coupling, but for the values that name the coupling", "program": "dft"}, "values": {"band_gap_eV": 4.76, "gap_type": "indirect, but nearly direct", "valence_top_at": "Γ", "conduction_bottom_at": "M", "least_direct_gap_eV": 4.79, "least_direct_gap_at": "Γ", "band_gap_with_spin_orbit_eV": 4.66}, "structure": {"cell": {"a": 7.444, "c": 13.162}, "sites": [["K", "2b", 0, 0, 0], ["Sr", "2c", "1/3", "2/3", 0.25], ["Sc", "2d", "2/3", "1/3", 0.25], ["Br", "12i", 0.0381, 0.3839, 0.6315]], "relaxed_in": "r²SCAN+rVV10", "starting_structure": "a calculated one from the Alexandria database"}, "ground_state": {"method": "r²SCAN+rVV10", "program": "dft", "energy_above_hull_meV_per_atom": 36, "band_gap_eV": 3.75, "magnetic_order": "none"}, "notes_on_the_results": {"notes": ["The gap with spin–orbit coupling is HSE06's, less the 0.10 eV that the coupling takes from the gap in r²SCAN on this structure."], "on_the_method": {"known_error": "In our tests on ten ionic halides to which it gave 4 to 6 eV, HSE06 was 1.1 to 2.6 eV narrower than the measured band gap."}}, "run_times": {"this_property": ["HSE06 single point with band energies (18 atoms, 12 k-points, bands at 2 k-points): 29 s on 16 vCPUs (Intel Xeon).", "r²SCAN single point, 2 runs (18 atoms): 12 s (18 k-points) and 17 s (75 k-points) on 4 vCPUs.", "r²SCAN single point with band energies (18 atoms, 18 k-points, bands at 25 k-points): 7 s on 16 vCPUs (AMD EPYC).", "r²SCAN single point with band energies (18 atoms, 18 k-points, bands at 11 k-points): 18 s on 4 vCPUs (Intel Xeon).", "r²SCAN+SOC single point with band energies (18 atoms, 18 k-points, with a search for the band edges over many further k-points): 11 s on 16 vCPUs (AMD EPYC).", "Together these used 16 vCPU-minutes.", "Of these, the runs added for a study of the band edges with spin–orbit coupling (methods run: r²SCAN, r²SCAN+SOC) used 7.9 vCPU-minutes.", "A calculation may also rest on runs that weren't added for it."]}}